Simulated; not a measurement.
{"series": "on amorphous InGaZnO₄ with 6.9 OH per nm²: SiH₃L binds at O–H and loses L as HL", "what_changes": "the ligand L", "about": "These values are gathered from the members' own records, and the series may have further members that aren't given here. A pair of members is compared in the methods that have both. The methods disagree on it if two put it in opposite orders, each by more than any stated margin, and it's otherwise too close to tell if one is within that margin. Signs are counted likewise. A percentage is null where the mean size is within the margin. Agreement between methods doesn't show that they're right.", "quantities": [{"quantity": "the barrier from the lowest earlier minimum on the surface to the saddle, in eV", "methods_and_checks": ["Plane-wave PAW DFT on slabs in VASP 6.6.1, with no zero-point terms. A learned potential proposed the structures, r²SCAN+rVV10 converged them, and any other method is a single point on those. This sort of step missed our check against measurements. Against 4 measured apparent activation energies, of silanes with silica's OH and of water with Al–CH₃, with zero-point terms added, r²SCAN+rVV10 was off by 0.27 eV on average (31% of their mean size), and too low in 2. On the same structures the error was 0.26 eV (30%) in HSE06-D3(BJ), 0.28 eV (33%) in rev-vdW-DF2, 0.48 eV (56%) in RPBE. Of 5 differences over 0.3 eV between those cases, r²SCAN+rVV10 had the right sign in 3, and was off by 0.45 eV (55%) on average. One reference was measured in supercritical CO₂, and one is our slope through two measured rates. No barrier of a metal precursor, or on a nitride, was checked. As a rough test of energies, one molecule's ligand exchanges in r²SCAN+rVV10 released this share of a whole cycle's measured heat, which includes the film's condensation: 72% for Al₂O₃. These checks, and any counts of repeated searches, are from calculations in our DFT code, another code. On our DFT code's structures for 81 cases, VASP's barriers and energies differed from that code's by a mean 0.016 eV in r²SCAN+rVV10 (1.4% of their mean size), by 0.009 eV or less in HSE06-D3(BJ) and RPBE (under 1%), and by 0.031 eV in rev-vdW-DF2 (3%). In the 38 quickest of 64 cases that were repeated whole, r²SCAN+rVV10's values differed by a median 0.013 eV (1%). But three of those searches ended with another path or site, and had values up to fourfold, or 1.5 eV, apart. RPBE has no dispersion term, so can put a state that dispersion binds, as it does a large adsorbed molecule, far too high. The methods' agreement is therefore also counted without it."], "members": [{"member": "NSi₂H₆", "note": "Its own record lists a doubt. It lies at whichever site of one amorphous patch its own search chose, so a difference from another member can be that of their sites.", "r²SCAN+rVV10": 0.86, "HSE06-D3(BJ)": 0.91, "rev-vdW-DF2": 0.68, "RPBE": 0.35}, {"member": "SiH₃", "note": "On a finer k-mesh, r²SCAN+rVV10 gives 1.02 eV. It lies at whichever site of one amorphous patch its own search chose, so a difference from another member can be that of their sites.", "r²SCAN+rVV10": 1.06, "HSE06-D3(BJ)": 1.03, "rev-vdW-DF2": 1.07, "RPBE": 1.4}], "agreement": {"margin": 0.03, "all methods but RPBE": {"on_each_member's_sign": {"agree": 2, "disagree": 0}, "on_each_pair's_order": {"agree": 1, "disagree": 0}}, "all methods": {"on_each_member's_sign": {"agree": 2, "disagree": 0}, "on_each_pair's_order": {"agree": 1, "disagree": 0}}, "HSE06-D3(BJ) against r²SCAN+rVV10": {"on_each_member's_sign": {"agree": 2, "disagree": 0}, "on_each_pair's_order": {"agree": 1, "disagree": 0}, "mean_difference": 0.01, "mean_absolute_difference_as_percent_of_the_mean_size": 4.2, "mean_absolute_difference_in_changes_between_members_as_percent_of_their_mean_size": 40.0}, "rev-vdW-DF2 against r²SCAN+rVV10": {"on_each_member's_sign": {"agree": 2, "disagree": 0}, "on_each_pair's_order": {"agree": 1, "disagree": 0}, "mean_difference": -0.085, "mean_absolute_difference_as_percent_of_the_mean_size": 9.9, "mean_absolute_difference_in_changes_between_members_as_percent_of_their_mean_size": 95.0}, "RPBE against r²SCAN+rVV10": {"on_each_member's_sign": {"agree": 2, "disagree": 0}, "on_each_pair's_order": {"agree": 1, "disagree": 0}, "mean_difference": -0.085, "mean_absolute_difference_as_percent_of_the_mean_size": 44.3, "mean_absolute_difference_in_changes_between_members_as_percent_of_their_mean_size": 425.0}}}, {"quantity": "the largest rise on the whole way from the reactants to the products, any desorption included, in eV", "methods_and_checks": ["Plane-wave PAW DFT on slabs in VASP 6.6.1, with no zero-point terms. A learned potential proposed the structures, r²SCAN+rVV10 converged them, and any other method is a single point on those. This sort of step missed our check against measurements. Against 4 measured apparent activation energies, of silanes with silica's OH and of water with Al–CH₃, with zero-point terms added, r²SCAN+rVV10 was off by 0.27 eV on average (31% of their mean size), and too low in 2. On the same structures the error was 0.26 eV (30%) in HSE06-D3(BJ), 0.28 eV (33%) in rev-vdW-DF2, 0.48 eV (56%) in RPBE. Of 5 differences over 0.3 eV between those cases, r²SCAN+rVV10 had the right sign in 3, and was off by 0.45 eV (55%) on average. One reference was measured in supercritical CO₂, and one is our slope through two measured rates. No barrier of a metal precursor, or on a nitride, was checked. As a rough test of energies, one molecule's ligand exchanges in r²SCAN+rVV10 released this share of a whole cycle's measured heat, which includes the film's condensation: 72% for Al₂O₃. These checks, and any counts of repeated searches, are from calculations in our DFT code, another code. On our DFT code's structures for 81 cases, VASP's barriers and energies differed from that code's by a mean 0.016 eV in r²SCAN+rVV10 (1.4% of their mean size), by 0.009 eV or less in HSE06-D3(BJ) and RPBE (under 1%), and by 0.031 eV in rev-vdW-DF2 (3%). In the 38 quickest of 64 cases that were repeated whole, r²SCAN+rVV10's values differed by a median 0.013 eV (1%). But three of those searches ended with another path or site, and had values up to fourfold, or 1.5 eV, apart. RPBE has no dispersion term, so can put a state that dispersion binds, as it does a large adsorbed molecule, far too high. The methods' agreement is therefore also counted without it."], "members": [{"member": "NSi₂H₆", "note": "Its own record lists a doubt. It lies at whichever site of one amorphous patch its own search chose, so a difference from another member can be that of their sites.", "r²SCAN+rVV10": 0.86, "HSE06-D3(BJ)": 0.91, "rev-vdW-DF2": 0.68, "RPBE": 0.99}, {"member": "SiH₃", "note": "On a finer k-mesh, r²SCAN+rVV10 gives 1.02 eV. It lies at whichever site of one amorphous patch its own search chose, so a difference from another member can be that of their sites.", "r²SCAN+rVV10": 1.06, "HSE06-D3(BJ)": 1.03, "rev-vdW-DF2": 1.07, "RPBE": 1.63}], "agreement": {"margin": 0.03, "all methods but RPBE": {"on_each_member's_sign": {"agree": 2, "disagree": 0}, "on_each_pair's_order": {"agree": 1, "disagree": 0}}, "all methods": {"on_each_member's_sign": {"agree": 2, "disagree": 0}, "on_each_pair's_order": {"agree": 1, "disagree": 0}}, "HSE06-D3(BJ) against r²SCAN+rVV10": {"on_each_member's_sign": {"agree": 2, "disagree": 0}, "on_each_pair's_order": {"agree": 1, "disagree": 0}, "mean_difference": 0.01, "mean_absolute_difference_as_percent_of_the_mean_size": 4.2, "mean_absolute_difference_in_changes_between_members_as_percent_of_their_mean_size": 40.0}, "rev-vdW-DF2 against r²SCAN+rVV10": {"on_each_member's_sign": {"agree": 2, "disagree": 0}, "on_each_pair's_order": {"agree": 1, "disagree": 0}, "mean_difference": -0.085, "mean_absolute_difference_as_percent_of_the_mean_size": 9.9, "mean_absolute_difference_in_changes_between_members_as_percent_of_their_mean_size": 95.0}, "RPBE against r²SCAN+rVV10": {"on_each_member's_sign": {"agree": 2, "disagree": 0}, "on_each_pair's_order": {"agree": 1, "disagree": 0}, "mean_difference": 0.35, "mean_absolute_difference_as_percent_of_the_mean_size": 36.5, "mean_absolute_difference_in_changes_between_members_as_percent_of_their_mean_size": 220.0}}}, {"quantity": "the saddle's energy from the gas, in eV", "methods_and_checks": ["Plane-wave PAW DFT on slabs in VASP 6.6.1, with no zero-point terms. A learned potential proposed the structures, r²SCAN+rVV10 converged them, and any other method is a single point on those. This sort of step missed our check against measurements. Against 4 measured apparent activation energies, of silanes with silica's OH and of water with Al–CH₃, with zero-point terms added, r²SCAN+rVV10 was off by 0.27 eV on average (31% of their mean size), and too low in 2. On the same structures the error was 0.26 eV (30%) in HSE06-D3(BJ), 0.28 eV (33%) in rev-vdW-DF2, 0.48 eV (56%) in RPBE. Of 5 differences over 0.3 eV between those cases, r²SCAN+rVV10 had the right sign in 3, and was off by 0.45 eV (55%) on average. One reference was measured in supercritical CO₂, and one is our slope through two measured rates. No barrier of a metal precursor, or on a nitride, was checked. As a rough test of energies, one molecule's ligand exchanges in r²SCAN+rVV10 released this share of a whole cycle's measured heat, which includes the film's condensation: 72% for Al₂O₃. These checks, and any counts of repeated searches, are from calculations in our DFT code, another code. On our DFT code's structures for 81 cases, VASP's barriers and energies differed from that code's by a mean 0.016 eV in r²SCAN+rVV10 (1.4% of their mean size), by 0.009 eV or less in HSE06-D3(BJ) and RPBE (under 1%), and by 0.031 eV in rev-vdW-DF2 (3%). In the 38 quickest of 64 cases that were repeated whole, r²SCAN+rVV10's values differed by a median 0.013 eV (1%). But three of those searches ended with another path or site, and had values up to fourfold, or 1.5 eV, apart. RPBE has no dispersion term, so can put a state that dispersion binds, as it does a large adsorbed molecule, far too high. The methods' agreement is therefore also counted without it."], "members": [{"member": "NSi₂H₆", "note": "Its own record lists a doubt. It lies at whichever site of one amorphous patch its own search chose, so a difference from another member can be that of their sites.", "r²SCAN+rVV10": -0.03, "HSE06-D3(BJ)": -0.12, "rev-vdW-DF2": -0.04, "RPBE": 0.99}, {"member": "SiH₃", "note": "On a finer k-mesh, r²SCAN+rVV10 gives 0.48 eV. It lies at whichever site of one amorphous patch its own search chose, so a difference from another member can be that of their sites.", "r²SCAN+rVV10": 0.51, "HSE06-D3(BJ)": 0.4, "rev-vdW-DF2": 0.59, "RPBE": 1.63}], "agreement": {"margin": 0.03, "all methods but RPBE": {"on_each_member's_sign": {"agree": 1, "disagree": 0, "too_close_to_tell": 1}, "on_each_pair's_order": {"agree": 1, "disagree": 0}}, "all methods": {"on_each_member's_sign": {"agree": 1, "disagree": 1}, "on_each_pair's_order": {"agree": 1, "disagree": 0}}, "HSE06-D3(BJ) against r²SCAN+rVV10": {"on_each_member's_sign": {"agree": 1, "disagree": 0, "too_close_to_tell": 1}, "on_each_pair's_order": {"agree": 1, "disagree": 0}, "mean_difference": -0.1, "mean_absolute_difference_as_percent_of_the_mean_size": 37.0, "mean_absolute_difference_in_changes_between_members_as_percent_of_their_mean_size": 3.7}, "rev-vdW-DF2 against r²SCAN+rVV10": {"on_each_member's_sign": {"agree": 1, "disagree": 0, "too_close_to_tell": 1}, "on_each_pair's_order": {"agree": 1, "disagree": 0}, "mean_difference": 0.035, "mean_absolute_difference_as_percent_of_the_mean_size": 16.7, "mean_absolute_difference_in_changes_between_members_as_percent_of_their_mean_size": 16.7}, "RPBE against r²SCAN+rVV10": {"on_each_member's_sign": {"agree": 1, "disagree": 0, "too_close_to_tell": 1}, "on_each_pair's_order": {"agree": 1, "disagree": 0}, "mean_difference": 1.07, "mean_absolute_difference_as_percent_of_the_mean_size": 396.3, "mean_absolute_difference_in_changes_between_members_as_percent_of_their_mean_size": 18.5}}}, {"quantity": "the adsorption energy, in eV", "methods_and_checks": ["Plane-wave PAW DFT on slabs in VASP 6.6.1, with no zero-point terms. A learned potential proposed the structures, r²SCAN+rVV10 converged them, and any other method is a single point on those. This sort of step missed our check against measurements. Against 4 measured apparent activation energies, of silanes with silica's OH and of water with Al–CH₃, with zero-point terms added, r²SCAN+rVV10 was off by 0.27 eV on average (31% of their mean size), and too low in 2. On the same structures the error was 0.26 eV (30%) in HSE06-D3(BJ), 0.28 eV (33%) in rev-vdW-DF2, 0.48 eV (56%) in RPBE. Of 5 differences over 0.3 eV between those cases, r²SCAN+rVV10 had the right sign in 3, and was off by 0.45 eV (55%) on average. One reference was measured in supercritical CO₂, and one is our slope through two measured rates. No barrier of a metal precursor, or on a nitride, was checked. As a rough test of energies, one molecule's ligand exchanges in r²SCAN+rVV10 released this share of a whole cycle's measured heat, which includes the film's condensation: 72% for Al₂O₃. These checks, and any counts of repeated searches, are from calculations in our DFT code, another code. On our DFT code's structures for 81 cases, VASP's barriers and energies differed from that code's by a mean 0.016 eV in r²SCAN+rVV10 (1.4% of their mean size), by 0.009 eV or less in HSE06-D3(BJ) and RPBE (under 1%), and by 0.031 eV in rev-vdW-DF2 (3%). In the 38 quickest of 64 cases that were repeated whole, r²SCAN+rVV10's values differed by a median 0.013 eV (1%). But three of those searches ended with another path or site, and had values up to fourfold, or 1.5 eV, apart. RPBE has no dispersion term, so can put a state that dispersion binds, as it does a large adsorbed molecule, far too high. The methods' agreement is therefore also counted without it."], "members": [{"member": "NSi₂H₆", "note": "Its own record lists a doubt. It lies at whichever site of one amorphous patch its own search chose, so a difference from another member can be that of their sites.", "r²SCAN+rVV10": -0.89, "HSE06-D3(BJ)": -1.03, "rev-vdW-DF2": -0.71, "RPBE": 0.64}, {"member": "SiH₃", "note": "It lies at whichever site of one amorphous patch its own search chose, so a difference from another member can be that of their sites.", "r²SCAN+rVV10": -0.55, "HSE06-D3(BJ)": -0.63, "rev-vdW-DF2": -0.48, "RPBE": 0.23}], "agreement": {"margin": 0.03, "all methods but RPBE": {"on_each_member's_sign": {"agree": 2, "disagree": 0}, "on_each_pair's_order": {"agree": 1, "disagree": 0}}, "all methods": {"on_each_member's_sign": {"agree": 0, "disagree": 2}, "on_each_pair's_order": {"agree": 0, "disagree": 1}}, "HSE06-D3(BJ) against r²SCAN+rVV10": {"on_each_member's_sign": {"agree": 2, "disagree": 0}, "on_each_pair's_order": {"agree": 1, "disagree": 0}, "mean_difference": -0.11, "mean_absolute_difference_as_percent_of_the_mean_size": 15.3, "mean_absolute_difference_in_changes_between_members_as_percent_of_their_mean_size": 17.6}, "rev-vdW-DF2 against r²SCAN+rVV10": {"on_each_member's_sign": {"agree": 2, "disagree": 0}, "on_each_pair's_order": {"agree": 1, "disagree": 0}, "mean_difference": 0.125, "mean_absolute_difference_as_percent_of_the_mean_size": 17.4, "mean_absolute_difference_in_changes_between_members_as_percent_of_their_mean_size": 32.4}, "RPBE against r²SCAN+rVV10": {"on_each_member's_sign": {"agree": 0, "disagree": 2}, "on_each_pair's_order": {"agree": 0, "disagree": 1}, "mean_difference": 1.16, "mean_absolute_difference_as_percent_of_the_mean_size": 160.4, "mean_absolute_difference_in_changes_between_members_as_percent_of_their_mean_size": 220.6}}}, {"quantity": "the reaction energy, in eV", "methods_and_checks": ["Plane-wave PAW DFT on slabs in VASP 6.6.1, with no zero-point terms. A learned potential proposed the structures, r²SCAN+rVV10 converged them, and any other method is a single point on those. This sort of step missed our check against measurements. Against 4 measured apparent activation energies, of silanes with silica's OH and of water with Al–CH₃, with zero-point terms added, r²SCAN+rVV10 was off by 0.27 eV on average (31% of their mean size), and too low in 2. On the same structures the error was 0.26 eV (30%) in HSE06-D3(BJ), 0.28 eV (33%) in rev-vdW-DF2, 0.48 eV (56%) in RPBE. Of 5 differences over 0.3 eV between those cases, r²SCAN+rVV10 had the right sign in 3, and was off by 0.45 eV (55%) on average. One reference was measured in supercritical CO₂, and one is our slope through two measured rates. No barrier of a metal precursor, or on a nitride, was checked. As a rough test of energies, one molecule's ligand exchanges in r²SCAN+rVV10 released this share of a whole cycle's measured heat, which includes the film's condensation: 72% for Al₂O₃. These checks, and any counts of repeated searches, are from calculations in our DFT code, another code. On our DFT code's structures for 81 cases, VASP's barriers and energies differed from that code's by a mean 0.016 eV in r²SCAN+rVV10 (1.4% of their mean size), by 0.009 eV or less in HSE06-D3(BJ) and RPBE (under 1%), and by 0.031 eV in rev-vdW-DF2 (3%). In the 38 quickest of 64 cases that were repeated whole, r²SCAN+rVV10's values differed by a median 0.013 eV (1%). But three of those searches ended with another path or site, and had values up to fourfold, or 1.5 eV, apart. RPBE has no dispersion term, so can put a state that dispersion binds, as it does a large adsorbed molecule, far too high. The methods' agreement is therefore also counted without it."], "members": [{"member": "NSi₂H₆", "note": "Its own record lists a doubt. It lies at whichever site of one amorphous patch its own search chose, so a difference from another member can be that of their sites.", "r²SCAN+rVV10": -0.65, "HSE06-D3(BJ)": -0.71, "rev-vdW-DF2": -0.6, "RPBE": -0.43}, {"member": "SiH₃", "note": "It lies at whichever site of one amorphous patch its own search chose, so a difference from another member can be that of their sites.", "r²SCAN+rVV10": -1.19, "HSE06-D3(BJ)": -1.17, "rev-vdW-DF2": -1.11, "RPBE": -0.74}], "agreement": {"margin": 0.03, "all methods but RPBE": {"on_each_member's_sign": {"agree": 2, "disagree": 0}, "on_each_pair's_order": {"agree": 1, "disagree": 0}}, "all methods": {"on_each_member's_sign": {"agree": 2, "disagree": 0}, "on_each_pair's_order": {"agree": 1, "disagree": 0}}, "HSE06-D3(BJ) against r²SCAN+rVV10": {"on_each_member's_sign": {"agree": 2, "disagree": 0}, "on_each_pair's_order": {"agree": 1, "disagree": 0}, "mean_difference": -0.02, "mean_absolute_difference_as_percent_of_the_mean_size": 4.3, "mean_absolute_difference_in_changes_between_members_as_percent_of_their_mean_size": 14.8}, "rev-vdW-DF2 against r²SCAN+rVV10": {"on_each_member's_sign": {"agree": 2, "disagree": 0}, "on_each_pair's_order": {"agree": 1, "disagree": 0}, "mean_difference": 0.065, "mean_absolute_difference_as_percent_of_the_mean_size": 7.1, "mean_absolute_difference_in_changes_between_members_as_percent_of_their_mean_size": 5.6}, "RPBE against r²SCAN+rVV10": {"on_each_member's_sign": {"agree": 2, "disagree": 0}, "on_each_pair's_order": {"agree": 1, "disagree": 0}, "mean_difference": 0.335, "mean_absolute_difference_as_percent_of_the_mean_size": 36.4, "mean_absolute_difference_in_changes_between_members_as_percent_of_their_mean_size": 42.6}}}]}